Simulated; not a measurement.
{"material": "amorphous Y₂Zr₂O₇ on monolayer WSe₂", "family": "amorphous insulators on monolayer channels", "design": {"channel": "WSe2", "host": "Zr", "guest": "Y", "share": 0.5, "nitrogen": 0}, "what": "one periodic stack of amorphous Y₂Zr₂O₇ and monolayer WSe₂, with two interfaces", "formula": "W12Y22Zr22H8O81Se24", "method": "A stack is periodic, with one perfect trigonal prismatic sheet of 12 formula units between the two faces of a film of the insulator. The film was melted and quenched alone by the learned potential PET-MAD, with every mass set to 25 u, and four hydrogens on each face, which extra anions balance (two H₂O in an oxide). Restraints kept it within 21 Å, the anions apart, and each hydrogen on an anion near its face. That potential, with D3's dispersion, laid the sheet on the film and set the stack's height. Then r²SCAN+rVV10 relaxed its atoms for up to about eight steps at Γ, and r²SCAN at one other k-point lined up the sheet and the film's middle by the potentials at their atoms. The insulator's edges are medians over 6 cells of the glass alone, which PET-MAD quenched and r²SCAN relaxed. They are from PBE0 with 1/ε∞ of exact exchange, in one snapshot of PET-MAD's zero-point and 300 K vibrations. The sheet is cut from the 2H crystal, as r²SCAN+rVV10 relaxes that. Its edges are the free sheet's in HSE06, each moved as spin–orbit coupling moves r²SCAN's. The code is our DFT code, but for the crystal, the spin–orbit shifts and the glass's ε∞, which are VASP's.", "check_against_measurements": {"summary": "This method failed its check, against 20 barriers for holes by photoemission on MoS₂ and WS₂ of one or more layers. A change of insulator was 1.31 eV off (root mean square), where 0.5 was allowed and predicting no change gives 1.28. The values were 1.0 eV off, and the worst, one each of TiO₂ and ZnO, 2.5 eV. Three changes of channel on silica were 0.95 eV off, against 0.57. Six conduction edges by internal photoemission were from 0.4 eV too low to 1.4 eV too high. These figures are from before hydrogen was tethered to the anions in the melt. The channel's gap, which the barrier for electrons subtracts, is unchecked, as are the density, the permittivity and the bonds.", "properties": {}}, "caveats": ["The barriers rest on the dipoles of the film's faces, which the potential and the assumed amount of hydrogen set, and the standard errors leave that out. The potential feels no long-range field, and nothing keeps a film unpolarised. So a stack's barriers are for the film's middle, between faces whose own can differ by 2 eV. An insulator that is grown on a sheet may meet it quite differently, and its screening of the sheet's gap isn't included.", "A stack has a gap if r²SCAN gives it over 0.3 eV at its one k-point. The others are averaged in, and the mean is unsound if they are the majority.", "By our own rule, a cell is partly crystallised if its cations' strongest Bragg peak is over half a perfect crystal's. Glassy ones have 0.15 to 0.4 of it, and some lie between.", "The hybrid's gaps of these glasses can miss those of real films by about 2 eV either way. Silica's is 9.9 eV against a measured 8.9 (Afanas'ev and Stesmans, 2000).", "The quick quench leaves defects in some films, such as molecules of water, or silicon with under four anions."], "this_stack": {"electron_barrier_ev": 2.009, "hole_barrier_ev": 1.954, "r2scan_gap_at_one_k_point_ev": 2.246}, "mean_of_all_stacks": {"electron_barrier_ev": 1.935, "hole_barrier_ev": 2.029, "percent_with_a_gap": 100.0}, "partly_crystallised": false, "strongest_bragg_peak_of_the_cations": 0.337, "closest_pair_across_without_hydrogen": {"atoms": "Se–O", "angstrom": 3.14}, "hydrogens_on_no_anion": 0, "oxygens_with_two_or_more_hydrogens": 0, "quench_ps": 14.1, "structure_from_learned_potential": {"lattice_angstrom": [[11.424, 0.0, 0.0], [-5.712, 9.894, 0.0], [0.0, 0.0, 24.365]], "sites_fractional": [["W", 0.1549, 0.6595, 0.0682], ["Se", 0.8207, 0.3245, 0.9998], ["Se", 0.8216, 0.3259, 0.1364], ["W", 0.3213, 0.9937, 0.0682], ["Se", 0.9889, 0.6592, 0.9994], ["Se", 0.9887, 0.6595, 0.136], ["W", 0.1529, 0.1576, 0.0674], ["Se", 0.8207, 0.8258, 0.9998], ["Se", 0.8212, 0.8252, 0.1372], ["W", 0.321, 0.4913, 0.0679], ["Se", 0.9865, 0.1581, 0.9996], ["Se", 0.9881, 0.1594, 0.1365], ["W", 0.4881, 0.8262, 0.069], ["Se", 0.1547, 0.4922, 0.9998], ["Se", 0.1546, 0.492, 0.1357], ["W", 0.4868, 0.3243, 0.0675], ["Se", 0.1543, 0.9916, 0.9994], ["Se", 0.1532, 0.9921, 0.136], ["W", 0.6555, 0.6601, 0.0682], ["Se", 0.3208, 0.325, 0.9992], ["Se", 0.318, 0.3229, 0.1351], ["W", 0.8217, 0.9921, 0.0689], ["Se", 0.4883, 0.6592, 0.0009], ["Se", 0.4875, 0.6579, 0.1369], ["W", 0.6539, 0.1594, 0.0687], ["Se", 0.3217, 0.8264, 0.0006], ["Se", 0.3207, 0.827, 0.1364], ["W", 0.8233, 0.4922, 0.0676], ["Se", 0.4882, 0.1588, 0.9997], ["Se", 0.4872, 0.1599, 0.1367], ["W", 0.9874, 0.8255, 0.068], ["Se", 0.6553, 0.4923, 0.0002], ["Se", 0.6569, 0.493, 0.1344], ["W", 0.9873, 0.3248, 0.0681], ["Se", 0.6552, 0.9928, 0.0011], ["Se", 0.6546, 0.9929, 0.137], ["O", 0.7217, 0.6557, 0.7794], ["O", 0.0588, 0.6928, 0.5709], ["O", 0.5353, 0.2937, 0.872], ["O", 0.5097, 0.4586, 0.4473], ["O", 0.2379, 0.3874, 0.4381], ["Zr", 0.0241, 0.9631, 0.3155], ["Zr", 0.4107, 0.5267, 0.3914], ["Zr", 0.5857, 0.0923, 0.3331], ["Y", 0.2585, 0.8693, 0.2945], ["Zr", 0.1, 0.7797, 0.6523], ["Zr", 0.1194, 0.4987, 0.4091], ["O", 0.0183, 0.3103, 0.6469], ["O", 0.3731, 0.4607, 0.6569], ["Y", 0.0602, 0.3586, 0.5541], ["O", 0.8619, 0.3537, 0.5685], ["O", 0.8043, 0.1517, 0.7201], ["Zr", 0.4358, 0.0401, 0.5618], ["O", 0.5152, 0.0887, 0.6391], ["O", 0.5236, 0.7476, 0.7826], ["O", 0.3767, 0.2264, 0.6828], ["O", 0.5965, 0.5856, 0.8837], ["Zr", 0.5667, 0.3393, 0.3994], ["O", 0.6282, 0.7834, 0.5603], ["Y", 0.1981, 0.1336, 0.6187], ["Zr", 0.8891, 0.8506, 0.782], ["Zr", 0.6899, 0.9911, 0.7701], ["Zr", 0.4603, 0.1114, 0.7158], ["Zr", 0.2386, 0.9924, 0.4241], ["Y", 0.7263, 0.8574, 0.3827], ["O", 0.5185, 0.976, 0.7456], ["O", 0.4839, 0.4144, 0.242], ["O", 0.1861, 0.2646, 0.5594], ["O", 0.5579, 0.6782, 0.3226], ["Zr", 0.9232, 0.1001, 0.6691], ["O", 0.1589, 0.649, 0.6782], ["Y", 0.3456, 0.3016, 0.5], ["Y", 0.0538, 0.1743, 0.4288], ["O", 0.9198, 0.0456, 0.3638], ["O", 0.7708, 0.9047, 0.8311], ["Y", 0.8528, 0.4027, 0.3207], ["O", 0.2228, 0.6989, 0.2525], ["O", 0.277, 0.5611, 0.3495], ["Zr", 0.6124, 0.4627, 0.8305], ["O", 0.1758, 0.3013, 0.2869], ["O", 0.5007, 0.2144, 0.3291], ["O", 0.4904, 0.4928, 0.5575], ["O", 0.3789, 0.9546, 0.3753], ["O", 0.7842, 0.4622, 0.8052], ["O", 0.1927, 0.0123, 0.2684], ["Y", 0.3538, 0.7686, 0.7285], ["O", 0.8953, 0.4308, 0.7022], ["O", 0.9994, 0.3882, 0.2654], ["O", 0.6233, 0.1261, 0.5345], ["O", 0.1923, 0.9439, 0.5959], ["O", 0.531, 0.7025, 0.4316], ["O", 0.7281, 0.1366, 0.8219], ["O", 0.6418, 0.9611, 0.4518], ["Y", 0.2123, 0.5134, 0.2632], ["O", 0.2559, 0.7883, 0.8097], ["O", 0.4052, 0.2133, 0.571], ["Y", 0.7435, 0.2427, 0.6405], ["O", 0.8152, 0.7118, 0.5537], ["O", 0.6911, 0.2492, 0.396], ["O", 0.4798, 0.8101, 0.8884], ["O", 0.0153, 0.3686, 0.7791], ["O", 0.808, 0.5143, 0.2554], ["O", 0.8948, 0.6772, 0.6475], ["Y", 0.8438, 0.5348, 0.5668], ["O", 0.9593, 0.9778, 0.6112], ["O", 0.0964, 0.799, 0.4675], ["Zr", 0.2164, 0.7256, 0.5206], ["O", 0.0801, 0.0218, 0.7925], ["O", 0.0197, 0.4644, 0.48], ["Zr", 0.5959, 0.7462, 0.8555], ["O", 0.7664, 0.1778, 0.2984], ["Zr", 0.4774, 0.5802, 0.7229], ["O", 0.9145, 0.1751, 0.495], ["Y", 0.0149, 0.8754, 0.5294], ["O", 0.143, 0.0625, 0.4796], ["O", 0.2642, 0.9092, 0.708], ["O", 0.1058, 0.8548, 0.361], ["O", 0.7776, 0.0711, 0.6164], ["O", 0.3406, 0.099, 0.7839], ["O", 0.4089, 0.1865, 0.443], ["O", 0.2274, 0.5678, 0.5561], ["O", 0.2825, 0.544, 0.7398], ["O", 0.8156, 0.9217, 0.7182], ["O", 0.9989, 0.7944, 0.8409], ["O", 0.8286, 0.7969, 0.4474], ["Y", 0.7622, 0.7801, 0.6293], ["O", 0.681, 0.4058, 0.6282], ["Y", 0.7782, 0.5346, 0.7123], ["Y", 0.6628, 0.5694, 0.2923], ["O", 0.2797, 0.6802, 0.4477], ["O", 0.6261, 0.5793, 0.6724], ["Zr", 0.9692, 0.2052, 0.2968], ["O", 0.0098, 0.7975, 0.7323], ["O", 0.4709, 0.0095, 0.2607], ["O", 0.3572, 0.9331, 0.4838], ["O", 0.642, 0.271, 0.7295], ["O", 0.7366, 0.5037, 0.3612], ["O", 0.4682, 0.4178, 0.346], ["O", 0.749, 0.4675, 0.4827], ["Zr", 0.8183, 0.3096, 0.7788], ["O", 0.566, 0.9058, 0.351], ["Zr", 0.497, 0.3921, 0.6244], ["Y", 0.796, 0.298, 0.4783], ["Y", 0.3255, 0.2333, 0.293], ["O", 0.9965, 0.3097, 0.376], ["O", 0.1145, 0.1653, 0.695], ["Zr", 0.455, 0.8561, 0.4252], ["Zr", 0.088, 0.4521, 0.7065], ["O", 0.8453, 0.778, 0.3297], ["O", 0.4582, 0.4231, 0.7777], ["Y", 0.9225, 0.6883, 0.4008], ["Y", 0.7285, 0.0029, 0.5328], ["Y", 0.6487, 0.6417, 0.4952], ["O", 0.9563, 0.0448, 0.259], ["Zr", 0.1749, 0.9075, 0.7845], ["O", 0.01, 0.5637, 0.37], ["O", 0.182, 0.1107, 0.3696], ["Y", 0.2576, 0.2272, 0.7595], ["O", 0.3752, 0.833, 0.5745], ["Y", 0.4215, 0.6474, 0.5946], ["O", 0.5, 0.7391, 0.6745], ["H", 0.507, 0.9744, 0.2338], ["H", 0.859, 0.5363, 0.2218], ["H", 0.5298, 0.7453, 0.3174], ["H", 0.4997, 0.399, 0.2047], ["H", 0.2961, 0.7757, 0.8425], ["H", 0.4663, 0.8427, 0.9229], ["H", 0.9671, 0.699, 0.8447], ["H", 0.5145, 0.2016, 0.87]]}, "structure_after_r2scan": {"lattice_angstrom": [[11.424, 0.0, 0.0], [-5.712, 9.894, 0.0], [0.0, 0.0, 24.365]], "sites_fractional": [["W", 0.1547, 0.6727, 0.0662], ["Se", 0.8204, 0.3379, 0.9969], ["Se", 0.8217, 0.3382, 0.1345], ["W", 0.3209, 0.0069, 0.066], ["Se", 0.9887, 0.6721, 0.9969], ["Se", 0.989, 0.6733, 0.1346], ["W", 0.1526, 0.1714, 0.0646], ["Se", 0.8212, 0.8395, 0.9966], ["Se", 0.8216, 0.839, 0.1345], ["W", 0.3213, 0.5051, 0.065], ["Se", 0.9861, 0.1714, 0.9963], ["Se", 0.988, 0.1724, 0.1344], ["W", 0.4876, 0.8393, 0.0664], ["Se", 0.1542, 0.5058, 0.9972], ["Se", 0.1547, 0.5047, 0.1337], ["W", 0.4875, 0.3386, 0.0652], ["Se", 0.1541, 0.0049, 0.9965], ["Se", 0.153, 0.0061, 0.134], ["W", 0.6554, 0.6731, 0.0653], ["Se", 0.3212, 0.3386, 0.9962], ["Se", 0.318, 0.3368, 0.1329], ["W", 0.8215, 0.0058, 0.066], ["Se", 0.4888, 0.6734, 0.9976], ["Se", 0.4877, 0.6714, 0.1344], ["W", 0.6539, 0.1725, 0.0662], ["Se", 0.3203, 0.8398, 0.9983], ["Se", 0.3207, 0.8402, 0.1348], ["W", 0.8231, 0.5055, 0.0655], ["Se", 0.4878, 0.172, 0.9971], ["Se", 0.4872, 0.1729, 0.1348], ["W", 0.9875, 0.8386, 0.0654], ["Se", 0.6559, 0.5053, 0.9971], ["Se", 0.6572, 0.5075, 0.1327], ["W", 0.9871, 0.3376, 0.0654], ["Se", 0.6545, 0.0061, 0.9978], ["Se", 0.6549, 0.0059, 0.1349], ["O", 0.7302, 0.6524, 0.777], ["O", 0.0601, 0.6921, 0.572], ["O", 0.5231, 0.2975, 0.8714], ["O", 0.5098, 0.4544, 0.4478], ["O", 0.2368, 0.3826, 0.4389], ["Zr", 0.0227, 0.9582, 0.316], ["Zr", 0.4102, 0.5213, 0.3925], ["Zr", 0.584, 0.0864, 0.3342], ["Y", 0.2558, 0.8623, 0.2955], ["Zr", 0.102, 0.7796, 0.6536], ["Zr", 0.1192, 0.4947, 0.4103], ["O", 0.0224, 0.3067, 0.6477], ["O", 0.3738, 0.4594, 0.6574], ["Y", 0.0605, 0.3535, 0.5548], ["O", 0.8641, 0.3509, 0.5698], ["O", 0.8064, 0.1496, 0.7198], ["Zr", 0.4355, 0.0367, 0.5628], ["O", 0.5154, 0.0837, 0.6397], ["O", 0.5247, 0.745, 0.7842], ["O", 0.3799, 0.2256, 0.6839], ["O", 0.5994, 0.5959, 0.8833], ["Zr", 0.5642, 0.3327, 0.3999], ["O", 0.6302, 0.7794, 0.5613], ["Y", 0.2009, 0.1307, 0.6208], ["Zr", 0.8908, 0.8487, 0.784], ["Zr", 0.6927, 0.9883, 0.7698], ["Zr", 0.4623, 0.1091, 0.7163], ["Zr", 0.2378, 0.9874, 0.425], ["Y", 0.7252, 0.8525, 0.3829], ["O", 0.5213, 0.9745, 0.7462], ["O", 0.4854, 0.4052, 0.2422], ["O", 0.1868, 0.26, 0.5611], ["O", 0.5572, 0.671, 0.3233], ["Zr", 0.9267, 0.098, 0.6703], ["O", 0.1592, 0.6483, 0.6796], ["Y", 0.3449, 0.297, 0.5011], ["Y", 0.053, 0.1694, 0.4294], ["O", 0.9196, 0.0409, 0.364], ["O", 0.7682, 0.9005, 0.8324], ["Y", 0.8518, 0.3953, 0.3235], ["O", 0.2304, 0.6974, 0.2509], ["O", 0.2761, 0.5562, 0.3505], ["Zr", 0.6167, 0.4701, 0.8315], ["O", 0.1743, 0.2959, 0.2869], ["O", 0.498, 0.2073, 0.3303], ["O", 0.4891, 0.4888, 0.5576], ["O", 0.377, 0.9491, 0.3764], ["O", 0.782, 0.4559, 0.8064], ["O", 0.1908, 0.0057, 0.2685], ["Y", 0.3552, 0.7676, 0.7293], ["O", 0.8967, 0.4263, 0.7023], ["O", 0.9968, 0.3824, 0.2656], ["O", 0.6246, 0.1227, 0.5356], ["O", 0.1977, 0.9435, 0.5957], ["O", 0.5296, 0.6979, 0.4324], ["O", 0.7333, 0.1333, 0.8219], ["O", 0.6413, 0.9571, 0.452], ["Y", 0.2094, 0.5077, 0.2647], ["O", 0.2621, 0.7918, 0.8104], ["O", 0.4057, 0.2098, 0.5717], ["Y", 0.744, 0.2374, 0.6408], ["O", 0.817, 0.7089, 0.5551], ["O", 0.6905, 0.2447, 0.3966], ["O", 0.4667, 0.8192, 0.8855], ["O", 0.0178, 0.3676, 0.7793], ["O", 0.8014, 0.5006, 0.2568], ["O", 0.8954, 0.6714, 0.6499], ["Y", 0.8454, 0.5317, 0.5688], ["O", 0.964, 0.9731, 0.6133], ["O", 0.0971, 0.7961, 0.4684], ["Zr", 0.2172, 0.7226, 0.522], ["O", 0.0829, 0.0201, 0.7975], ["O", 0.0188, 0.4588, 0.4808], ["Zr", 0.5891, 0.7531, 0.8592], ["O", 0.765, 0.1709, 0.2997], ["Zr", 0.4787, 0.5794, 0.7234], ["O", 0.9147, 0.1707, 0.4958], ["Y", 0.0162, 0.8733, 0.5307], ["O", 0.1427, 0.0595, 0.4799], ["O", 0.2693, 0.9101, 0.708], ["O", 0.105, 0.8509, 0.3619], ["O", 0.7832, 0.0686, 0.6163], ["O", 0.3442, 0.098, 0.7848], ["O", 0.4084, 0.1814, 0.4443], ["O", 0.2276, 0.5637, 0.5573], ["O", 0.2849, 0.543, 0.74], ["O", 0.8179, 0.9199, 0.7198], ["O", 0.9994, 0.7847, 0.8391], ["O", 0.8281, 0.7942, 0.4481], ["Y", 0.7655, 0.7771, 0.631], ["O", 0.6795, 0.4007, 0.6285], ["Y", 0.772, 0.5227, 0.7121], ["Y", 0.6617, 0.5609, 0.2944], ["O", 0.2778, 0.6751, 0.4487], ["O", 0.6254, 0.576, 0.6717], ["Zr", 0.9659, 0.1988, 0.2974], ["O", 0.0181, 0.8123, 0.7304], ["O", 0.4685, 0.0033, 0.2618], ["O", 0.3579, 0.9282, 0.4847], ["O", 0.6453, 0.2684, 0.7292], ["O", 0.7368, 0.4984, 0.3634], ["O", 0.466, 0.411, 0.3467], ["O", 0.7506, 0.4651, 0.4847], ["Zr", 0.8202, 0.3064, 0.7795], ["O", 0.5629, 0.8983, 0.3513], ["Zr", 0.4963, 0.3894, 0.6249], ["Y", 0.795, 0.2933, 0.4798], ["Y", 0.3233, 0.2269, 0.2937], ["O", 0.9949, 0.3056, 0.3764], ["O", 0.1169, 0.1617, 0.6977], ["Zr", 0.4539, 0.8507, 0.4259], ["Zr", 0.0897, 0.4498, 0.7067], ["O", 0.8446, 0.7722, 0.3304], ["O", 0.464, 0.4245, 0.7775], ["Y", 0.9224, 0.6843, 0.4019], ["Y", 0.7279, 0.9975, 0.5333], ["Y", 0.6499, 0.6374, 0.4965], ["O", 0.9532, 0.0388, 0.2593], ["Zr", 0.1773, 0.9068, 0.7851], ["O", 0.0117, 0.5611, 0.3705], ["O", 0.1821, 0.1062, 0.3698], ["Y", 0.2606, 0.226, 0.7622], ["O", 0.3757, 0.8289, 0.5759], ["Y", 0.4226, 0.6449, 0.5956], ["O", 0.5031, 0.7392, 0.6756], ["H", 0.4985, 0.957, 0.2375], ["H", 0.8432, 0.5049, 0.2221], ["H", 0.5286, 0.7371, 0.3167], ["H", 0.5069, 0.3869, 0.2063], ["H", 0.3175, 0.7938, 0.8414], ["H", 0.4416, 0.8439, 0.9195], ["H", 0.9681, 0.6889, 0.8414], ["H", 0.4888, 0.2034, 0.8638]]}, "definitions": "The barrier for holes is the channel's valence edge less the insulator's, and that for electrons is the insulator's conduction edge less the channel's. By our own rule, the glass's valence edge passes over one filled level for every 20 anions, which in oxides usually puts it 0.2 to 0.7 eV under the highest, and with nitrogen can put it further. Its conduction edge passes over up to as many empty levels that are spread over fewer than ten atoms.", "run_times": ["r²SCAN and HSE06 on the channel in our DFT code, 2 runs (3 to 12 atoms): 24 to 45 s each on 16 vCPUs (AMD EPYC, Intel Xeon).", "melt, quench and vibrations of the glass with PET-MAD, 6 runs (99 atoms): 1,968 to 2,516 s each on 4 vCPUs (AMD EPYC).", "r²SCAN relaxation of the glass in our DFT code, 6 runs (99 atoms): 97 to 996 s each on 16 vCPUs (AMD EPYC, Intel Xeon).", "levels of the glass in our DFT code, once with HSE06 and twice with dielectric-dependent PBE0, 6 runs (99 atoms): 216 to 471 s each on 16 vCPUs (AMD EPYC, Intel Xeon).", "melt and quench of the film with PET-MAD, 16 runs (133 atoms): 1,495 to 4,224 s each on 4 vCPUs (AMD EPYC).", "relaxation of the sheet on the film with PET-MAD and D3, 16 runs (169 atoms): 485 to 996 s each on 4 vCPUs (AMD EPYC).", "r²SCAN+rVV10 relaxation of the stack in our DFT code, 16 runs (169 atoms): 69 to 184 s each on 16 vCPUs (AMD EPYC, Intel Xeon)."]}